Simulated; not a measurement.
{"formula": "BaGa4O7", "space_group": "C2/c", "property": "spin–orbit splittings at the band edges", "method": {"name": "r²SCAN with spin–orbit coupling", "program": "dft", "known_error": "In our tests on 11 semiconductors with no atom heavier than tellurium, r²SCAN's split-off energies were typically 5% under the measured ones (in Carrier and Wei, arXiv:cond-mat/0403409), while its gaps are usually too narrow, and its spin splittings have had only one test against measurement (Sakano et al., arXiv:1205.3005)."}, "notes": ["The bands, and so the gap, were made self-consistent with spin–orbit coupling, with no atom moved.", "The crystal has an inversion, which with time reversal keeps every level twofold, so no band's spins are split.", "Coordinates of k are in the reciprocal axes of the conventional cell.", "The remaining notes are on the crystal's structure and ground state.", "The gap in r²SCAN is typically 20 to 30% too narrow, by our tests."], "values": {"r²SCAN_gap_without_the_coupling_eV": 3.09, "r²SCAN_gap_with_the_coupling_eV": 3.09, "valence_top_at": "zone-boundary point k = (1, 0, 0)", "conduction_bottom_at": "Γ", "valence_spin_splitting_meV": 0, "valence_spin_splitting_coefficient_α_eV_Å": 0, "conduction_spin_splitting_meV": 0, "conduction_spin_splitting_coefficient_α_eV_Å": 0}, "structure": {"cell": {"a": 13.663, "b": 9.41, "c": 5.786, "beta": 104.59}, "sites": [["Ba", "4e", 0, 0.1914, 0.25], ["Ga", "8f", 0.1211, 0.4362, 0.7788], ["Ga", "8f", 0.1736, 0.0871, 0.7945], ["O", "4e", 0, 0.4774, 0.25], ["O", "8f", 0.1221, 0.0367, 0.0458], ["O", "8f", 0.1274, 0.2585, 0.6693], ["O", "8f", 0.1861, 0.4401, 0.1078]], "relaxed_in": "r²SCAN", "starting_structure": "a calculated one from the Materials Project"}, "ground_state": {"method": "r²SCAN", "program": "dft", "energy_above_hull_meV_per_atom": 23, "magnetic_order": "none"}, "notes_on_the_results": {"notes": ["Without the coupling, neither edge is a threefold level that lies clear of the other bands, so no split-off energy is given.", "The remaining notes are on the crystal's structure and ground state.", "The crystal lies 23 meV per atom above another structure of this formula, one built by analogy with a form of BaFe₄O₇, in space group P6_3/m."]}, "run_times": {"this_property": ["r²SCAN+SOC single point with band energies (24 atoms, 30 k-points, with a search for the band edges over many further k-points): 34 s on 16 vCPUs (AMD EPYC)."]}}